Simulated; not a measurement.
{"formula": "SrCa3Ni2", "space_group": "C2/m", "property": "magnetic ground state among collinear orders", "method": {"name": "r²SCAN+rVV10", "program": "dft", "known_error": "On metals of V to Ni other than oxides and halides in our tests, it told rightly whether a magnet has a net moment or is an antiferromagnet in 82 of 96, made strong magnets' net moments 14% too large on average, and gave moments to 13 of 22 that have no magnetic order. Its competing phases and elements may have used any of our builds. Put on one zero, their energies agreed within 0.13 meV per atom in nine of ten, but about one magnetic run in fifty ended in another state."}, "notes": ["The moments are spins alone, and a site's is that within a sphere whose radius is about 0.4 of its atom's shortest bond.", "A label such as Ni1 counts that element's sites, in the structure's order.", "Plain r²SCAN's moments in the antiferromagnetic metals that we tested were about right where the measured ones are large, but 1 to 2 μB too high where those are about 2 μB or less. Plain r²SCAN also gives moments, small or large, to many metals that have no magnetic order."], "caution": "Some of these results are doubtful; see the notes after them.", "structure": {"cell": {"a": 17.418, "b": 4.043, "c": 12.315, "beta": 122.66}, "sites": [["Sr", "4i", 0.1566, 0, 0.2451], ["Ca", "4i", 0.1608, 0, 0.7565], ["Ca", "4i", 0.4087, 0, 0.5504], ["Ca", "4i", 0.4089, 0, 0.0622], ["Ni", "4i", 0.2378, 0, 0.0337], ["Ni", "4i", 0.2378, 0, 0.533]], "relaxed_in": "r²SCAN+rVV10", "starting_structure": "a calculated one from the Alexandria database"}, "values": {"magnetic_order": "antiferromagnetic", "kind_of_order_is_decided_in_this_method": true, "net_moment_μB_per_formula_unit": 0.0, "site_moments_μB": {"Ni1": [0.2, -0.2], "Ni2": [0.28, -0.28]}, "list_of_orders": [{"order": "the ground state's order (spins opposed in all of the Ni1–Ni2 pairs at 5.50 Å, all at 7.37 Å and none at 7.41 Å)", "energy_meV_per_magnetic_atom": -5.5}, {"order": "parallel spins", "energy_meV_per_magnetic_atom": 0}, {"order": "another order (0.3 μB on only half of the Ni)", "energy_meV_per_magnetic_atom": 0.5}, {"order": "spins opposed in all of the Ni1–Ni2 pairs at 5.50 Å, all at 7.37 Å and all at 7.41 Å", "energy_meV_per_magnetic_atom": 1.4}]}, "ground_state": {"method": "r²SCAN+rVV10", "program": "dft", "energy_above_hull_meV_per_atom": 38}, "notes_on_the_results": {"notes": ["By their coarse meshes of k-points, the list's energies can be several meV off.", "Spins are parallel out to 4.04 Å, and opposed in all of the Ni1–Ni2 pairs at 5.50 Å and in all at 6.15 Å. The spins form alternating (101) layers, 3.4 Å apart. DFT often gives a metal weak moments that the real one lacks, so this one's may not be real.", "This is the lowest state found from 27 collinear starts. The list's distances and energies, per Ni, are from rougher runs with fewer k-points, on the structure relaxed from parallel spins. With the full k-points, and relaxed only where that promised a gain, this state lies 5.6 meV per Ni below parallel spins. Relaxing this order promised next to no gain, so its structure is the one to which the parallel start relaxed. The list leaves out further states, from +2.9 up."]}}